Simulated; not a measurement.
{"material": "Bi₂Se₃ on GaS", "family": "stacked monolayers of unlike semiconductors", "design": {"first": "GaS", "second": "Bi2Se3"}, "what": "The band offsets of one monolayer on another. The barrier for an electron is the second sheet's conduction edge less the first's, and for a hole the first's valence edge less the second's. Where a sheet's two faces are of different elements, the one named last faces the other sheet. A polar sheet's free structure may be given either way up. No sheet's stability was tested. Structures are Cartesian, in Å.", "method": "The programs are VASP 6.6.1 (our patched build r9) and our DFT code, both without spin polarisation. Each free sheet is relaxed in r²SCAN+rVV10 in VASP, within its structure type, after a rough relaxation in PBEsol. Its band edges against the vacuum are from HSE06 in VASP, plus a shift by spin–orbit coupling. Its r²SCAN edges, which are given for comparison, are also VASP's, without the coupling. For GaS, the spin–orbit shift is from r²SCAN in VASP. For Bi₂Se₃, the spin–orbit shift is the difference between HSE06's bands with and without the coupling, in our DFT code. That sheet's bands are then interpolated onto a finer k-mesh, with the help of r²SCAN's bands with the coupling, also from our DFT code. A slightly strained common cell gives the spacing, the binding and the dipole that joining makes, which is added to the offsets. The stack is relaxed in r²SCAN+rVV10 in VASP, with no dipole correction. Its binding and dipole are from single points in r²SCAN+rVV10 in our DFT code, with a dipole correction and without spin–orbit coupling. The common cell stands for a twisted or incommensurate stack, on which the spacing and binding depend. The sheets' mixing of states and screening of each other are left out, as are excitons, and an alloy is one ordered cell. The check against measurements used only VASP, with spin–orbit shifts from r²SCAN, so the steps in our DFT code are untested against measurement.", "check_against_measurements": {"summary": "No barrier for electrons was scored against a measurement in this family. Five between dichalcogenides of Mo, W or Pt were missed by 0.07 eV on average (Baranowski 2017, Li 2021, Catanzaro 2023, Zhao 2024, Zhang 2025). The one that was found for another sheet, from MoS₂ into BN, is converted from two measurements for holes that disagree (Xing 2020, Huberich 2026), and the calculation is 1.3 eV under their mean. The barrier for holes failed its check, mostly through doubtful measurements that it missed by up to 2.8 eV, as from WSe₂ into SnS₂ (Zribi 2019). It was 0.4 to 0.5 eV too small into BN from three dichalcogenides (Ulstrup 2019, Sushko 2020, Magorrian 2022), and 0.4 too large from MoSe₂ into PbI₂ (Xiao 2020). From WS₂ into GaS it is 0.97 eV, against 0.58 for stoichiometric GaS and 0.92 for a sulphur-poor film (Lu 2021). The least change below is a guess from those misses. No binding energy was checked.", "properties": {"barrier for electrons": {"bar": "unchecked", "least_change_taken_as_resolved": "0.6 eV"}}, "failed": {"barrier for holes": "an error in a change of 1.12 eV, against a bar of 0.35 and 1.07 for predicting no change, mostly through three doubtful measurements among nine"}}, "caution": "Some of these results are doubtful; see the notes after them.", "first": {"name": "GaS", "formula": "GaS", "structure_type": "like GaSe, with pairs of bonded cations", "edges_against_the_facing_vacuum_eV": {"r2SCAN": {"valence": -6.477, "conduction": -3.628}, "HSE06": {"valence": -6.811, "conduction": -3.51}, "HSE06_with_spin_orbit_shift": {"valence": -6.807, "conduction": -3.509}}, "edges_in_this_cell's_zone": ["0.34 Å⁻¹ from Γ", "M"], "gap_eV": 3.297, "least_direct_gap_eV": 3.82, "vacuum_rise_from_far_to_facing_side_eV": 0.0, "before_relaxing": {"symbols": ["S", "Ga", "Ga", "S"], "cell": [[3.4958, 0.0, 0.0], [-1.7479, 3.027452, 0.0], [0.0, 0.0, 18.517846]], "positions": [[0.0, 2.018301, 7.0], [0.0, 0.0, 8.038923], [0.0, 0.0, 10.478923], [0.0, 2.018301, 11.517846]]}, "relaxed": {"symbols": ["S", "Ga", "Ga", "S"], "cell": [[3.574396, 0.0, 0.0], [-1.787198, 3.095518, 0.0], [0.0, 0.0, 18.595889]], "positions": [[-0.0, 2.063679, 7.0], [-0.0, 0.0, 8.078039], [-0.0, 0.0, 10.51785], [-0.0, 2.063679, 11.595889]]}}, "second": {"name": "Bi2Se3", "formula": "Bi2Se3", "structure_type": "five planes, like Bi₂Te₃", "edges_against_the_facing_vacuum_eV": {"r2SCAN": {"valence": -6.202, "conduction": -4.97}, "HSE06": {"valence": -6.421, "conduction": -4.964}, "HSE06_with_spin_orbit_shift": {"valence": -6.317, "conduction": -5.525}}, "edges_in_this_cell's_zone": ["0.41 Å⁻¹ from Γ", "Γ"], "gap_eV": 0.792, "least_direct_gap_eV": 1.094, "vacuum_rise_from_far_to_facing_side_eV": -0.0, "before_relaxing": {"symbols": ["Se", "Bi", "Se", "Bi", "Se"], "cell": [[4.23, 0.0, 0.0], [-2.115, 3.663287, 0.0], [0.0, 0.0, 19.64]], "positions": [[0.0, 0.0, 7.0], [0.0, 2.442192, 8.41], [2.115, 1.221096, 9.82], [0.0, 0.0, 11.23], [0.0, 2.442192, 12.64]]}, "relaxed": {"symbols": ["Se", "Bi", "Se", "Bi", "Se"], "cell": [[4.131116, 0.0, 0.0], [-2.065558, 3.577652, 0.0], [0.0, 0.0, 21.00581]], "positions": [[0.0, 0.0, 7.0], [0.0, 2.385101, 8.558279], [2.065558, 1.192551, 10.502905], [-0.0, 0.0, 12.447531], [0.0, 2.385101, 14.00581]]}}, "alignment": "type I, with both carriers lowest in Bi₂Se₃", "barriers_from_first_into_second_eV": {"electron": -1.954, "hole": -0.552}, "stack": {"principal_strains": [[0.0005, 0.0005], [-0.0005, -0.0005]], "spacing_A": 3.411, "rigid_binding_meV_per_A2": 12.41, "rise_of_second_sheet_by_the_dipole_eV": 0.062, "before_relaxing": {"symbols": ["S", "Ga", "Ga", "S", "S", "Ga", "Ga", "S", "S", "Ga", "Ga", "S", "S", "Ga", "Ga", "S", "Se", "Bi", "Se", "Bi", "Se", "Se", "Bi", "Se", "Bi", "Se", "Se", "Bi", "Se", "Bi", "Se"], "cell": [[7.152048, 0.0, 0.0], [-3.576024, 6.193856, 0.0], [0.0, 0.0, 28.940699]], "positions": [[0.0, 2.064619, 7.0], [0.0, 0.0, 8.078039], [0.0, 0.0, 10.51785], [0.0, 2.064619, 11.595889], [-1.788012, 5.161547, 7.0], [-1.788012, 3.096928, 8.078039], [-1.788012, 3.096928, 10.51785], [-1.788012, 5.161547, 11.595889], [3.576024, 2.064619, 7.0], [3.576024, 0.0, 8.078039], [3.576024, 0.0, 10.51785], [3.576024, 2.064619, 11.595889], [1.788012, 5.161547, 7.0], [1.788012, 3.096928, 8.078039], [1.788012, 3.096928, 10.51785], [1.788012, 5.161547, 11.595889], [3.886024, 2.234619, 21.940699], [2.694016, 0.17, 20.38242], [1.502008, 2.234618, 18.437794], [3.886024, 2.234619, 16.493168], [2.694016, 0.17, 14.934889], [0.31, 4.299237, 21.940699], [-0.882008, 2.234619, 20.38242], [-2.074016, 4.299237, 18.437794], [0.31, 4.299237, 16.493168], [-0.882008, 2.234619, 14.934889], [0.31, 0.17, 21.940699], [2.694017, 4.299238, 20.38242], [5.078032, 0.17, 18.437794], [0.31, 0.17, 16.493168], [2.694017, 4.299238, 14.934889]]}, "relaxed": {"symbols": ["S", "Ga", "Ga", "S", "S", "Ga", "Ga", "S", "S", "Ga", "Ga", "S", "S", "Ga", "Ga", "S", "Se", "Bi", "Se", "Bi", "Se", "Se", "Bi", "Se", "Bi", "Se", "Se", "Bi", "Se", "Bi", "Se"], "cell": [[7.152048, 0.0, 0.0], [-3.576024, 6.193856, 0.0], [0.0, 0.0, 29.012575]], "positions": [[0.000253, 2.064611, 7.000525], [-1.8e-05, -0.000348, 8.076667], [0.000311, -0.000793, 10.514295], [0.005652, 2.063793, 11.585524], [-1.788002, 5.16127, 7.000159], [-1.788032, 3.096641, 8.076804], [-1.788979, 3.097008, 10.515264], [-1.790089, 5.157857, 11.59349], [3.576111, 2.06455, 7.0], [3.575479, 0.000235, 8.076895], [3.575553, 0.000467, 10.51555], [3.577215, 2.065185, 11.597929], [1.787698, 5.161729, 7.000253], [1.788581, 3.097217, 8.076785], [1.78914, 3.096986, 10.514733], [1.78382, 5.16531, 11.590545], [3.886263, 2.234886, 22.012575], [2.694022, 0.169979, 20.452877], [1.500297, 2.234827, 18.508368], [3.88669, 2.235159, 16.563721], [2.696102, 0.172513, 15.000579], [0.309689, 4.29905, 22.011682], [-0.881573, 2.234422, 20.452395], [-2.073212, 4.300507, 18.507845], [0.309352, 4.299613, 16.56516], [-0.888459, 2.235898, 15.006656], [0.310523, 0.169983, 22.011567], [2.693751, 4.299336, 20.45278], [5.078134, 0.169347, 18.507682], [0.310052, 0.16922, 16.565342], [2.697894, 4.295199, 15.002517]]}}, "notes_on_the_results": {"warnings": ["One barrier is too near zero for this method to settle the type of alignment."]}, "run_times": ["HSE06 bands of a free sheet in our DFT code, on 12×12 k-points (5 atoms): 28 s on 16 vCPUs (Intel Xeon).", "HSE06 bands of a free sheet with spin–orbit coupling in our DFT code, on 12×12 k-points (5 atoms): 960 s on 16 vCPUs (Intel Xeon).", "r²SCAN bands of a free sheet with spin–orbit coupling in our DFT code, on 24×24 k-points (5 atoms): 79 s on 16 vCPUs (Intel Xeon).", "single point in r²SCAN+rVV10, in our DFT code, 3 runs (15 to 31 atoms): 11 to 36 s each on 8 vCPUs (AMD EPYC, Intel Xeon)."]}